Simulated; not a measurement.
{"formula": "C14H11Cl2NO", "space_group": "Cc", "property": "band gap", "method": {"name": "HSE06, without phonons or spin–orbit coupling, but for the values that name the coupling", "program": "dft", "known_error": "In our tests on crystals of molecules or rare-gas atoms, HSE06's gap was 2 to 4.6 eV narrower than our G₀W₀'s and 3.8 narrower than one measured band gap, though 0.3 above one edge of absorption."}, "notes": ["Coordinates of k are in the reciprocal axes of the conventional cell."], "structure": {"cell": {"a": 22.365, "b": 5.834, "c": 9.52, "beta": 103.54}, "sites": [["C", "4a", 0, 0.0018, 0], ["C", "4a", 0.0248, 0.3232, 0.8653], ["C", "4a", 0.0425, 0.1572, 0.9722], ["C", "4a", 0.1097, 0.4128, 0.4487], ["C", "4a", 0.1481, 0.0948, 0.3147], ["C", "4a", 0.1605, 0.2858, 0.4048], ["C", "4a", 0.195, 0.0347, 0.7819], ["C", "4a", 0.2217, 0.3482, 0.4601], ["C", "4a", 0.2553, 0.0328, 0.3394], ["C", "4a", 0.2696, 0.2242, 0.4273], ["C", "4a", 0.4226, 0.3289, 0.3094], ["C", "4a", 0.4396, 0.4898, 0.4192], ["C", "4a", 0.4457, 0.0079, 0.664], ["C", "4a", 0.4645, 0.1679, 0.2806], ["H", "4a", 0.0141, 0.1261, 0.5835], ["H", "4a", 0.0774, 0.4902, 0.7391], ["H", "4a", 0.0901, 0.1515, 0.0321], ["H", "4a", 0.1006, 0.0435, 0.2727], ["H", "4a", 0.1844, 0.1862, 0.7149], ["H", "4a", 0.3169, 0.2758, 0.4697], ["H", "4a", 0.3757, 0.3253, 0.2447], ["H", "4a", 0.3977, -0.0145, 0.6081], ["H", "4a", 0.406, 0.3899, 0.9413], ["H", "4a", 0.4518, 0.1816, 0.7084], ["H", "4a", 0.4735, -0.002, 0.5835], ["O", "4a", 0.1062, 0.4133, 0.5761], ["N", "4a", 0.0698, 0.4799, 0.8406], ["Cl", "4a", 0.2394, 0.4142, 0.0711], ["Cl", "4a", 0.315, 0.1274, 0.8024]], "relaxed_in": "r²SCAN+rVV10", "starting_structure": "a measured one from the Crystallography Open Database"}, "values": {"band_gap_eV": 4.44, "gap_type": "indirect", "valence_top_at": "zone-boundary point k = (1, 0, 0)", "conduction_bottom_at": "zone-boundary point k = (0.5, 0.5, 0)", "least_direct_gap_eV": 4.52, "least_direct_gap_at": "Γ", "band_gap_with_spin_orbit_eV": 4.44}, "ground_state": {"method": "r²SCAN+rVV10", "program": "dft", "energy_above_hull_meV_per_atom": 236, "band_gap_eV": 3.66, "magnetic_order": "none"}, "notes_on_the_results": {"notes": ["Spin–orbit coupling doesn't change the gap in r²SCAN on this structure, and so is taken not to change HSE06's."]}, "run_times": {"this_property": ["HSE06 single point with band energies (58 atoms, 10 k-points, bands at 4 k-points): 80 s on 16 vCPUs (Intel Xeon).", "r²SCAN single point, 2 runs (58 atoms): 13 s (16 k-points) and 22 s (80 k-points) on 16 vCPUs (Intel Xeon).", "r²SCAN single point with band energies, 2 runs (58 atoms, 16 k-points): 28 s (bands at 30 k-points) and 51 s (bands at 48 k-points) on 16 vCPUs (Intel Xeon).", "r²SCAN+SOC single point with band energies (58 atoms, 16 k-points, with a search for the band edges over many further k-points): 4.0 min on 16 vCPUs (Intel Xeon).", "Together these used 1.9 vCPU-hours.", "Of these, the runs added for a study of the band edges with spin–orbit coupling (methods run: r²SCAN, r²SCAN+SOC) used 95 vCPU-minutes.", "A calculation may also rest on runs that weren't added for it."]}}